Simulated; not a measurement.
{"material": "amorphous SiO₂/largely crystalline HfO₂ with an oxide layer of 50% La and 50% Ra", "family": "dipole layers between amorphous silica and largely crystalline hafnia", "design": {"dopant": "La", "codopant": "Ra", "share": 50}, "added_cations_1e14_per_cm2": {"La": 3.63, "Ra": 3.63}, "method": "Learned potentials made this structure. NEP89 quenched the two films, and PET-MAD relaxed them, and then, with every mass set to 25 u, melted the middle of the stack at 5000 K, held it at 3200 K for 4.5 ps, cooled it to 1400 K in 9 ps and then to 100 K, and relaxed it. r²SCAN at 500 eV (PAW, Γ point, dipole correction) then relaxed it for up to 12 steps, towards 0.12 eV/Å. Atoms tagged 0 stayed where the potentials put them, and those tagged 2 moved as one body. The undoped stacks' and crystalline oxides' values were calculated beforehand in the DFT code, with the same PAW files. A threshold shift is the vacuum step of a blank, which is the same stack with a layer of HfO₂, less this stack's.", "check_against_measurements": "This method missed its check: for six elements, differences between mean shifts were 0.32 V off, where 0.25 was allowed and predicting no change gives 0.44. That supports a large change's direction, and not its size. The other quantities are unchecked. No measured shift was compared for Ra.", "limits": "There is no silicon channel, gate metal or fixed charge, and the layer was put at the interface by hand. The potentials have no explicit long-range electrostatics. PET-MAD's energies favour large dipoles more than r²SCAN's do, so it probably exaggerates differences between layers. The slab's free faces can set its gap. The melt's height is fixed by an assumed volume for each oxide, which the added thickness mostly repeats.", "note": "This is one small glass. Its step scatters from glass to glass by 0.6 to 1.2 V, depending on the layer, so only the mean of many is a prediction. A state's shares are as the DFT code divides it among the atoms, and another division would give other shares.", "zero_of_the_shifts": "The blank only adds HfO₂ to HfO₂, which should shift nothing, yet its vacuum step lies 0.26 ± 0.05 V from that of the stack with no layer, for an unknown cause. So the zero of these shifts is unsure by about that much, and those from the blank were mostly more negative than the measured ones.", "threshold_shift_of_all_cells_V": {"mean": -1.103, "standard_error": 0.084, "cells": 127, "mean_from_the_stack_with_no_layer": -0.842}, "r2SCAN": {"vacuum_step_hafnia_less_silica_eV": -1.003, "slab_gap_eV": 4.183, "highest_filled_state_shares": {"Si": 0.0, "O": 0.96, "Hf": 0.04, "La": 0.0, "Ra": 0.0}, "lowest_empty_state_shares": {"Si": 0.01, "O": 0.53, "Hf": 0.4, "La": 0.02, "Ra": 0.04}, "threshold_shift_V": -0.972, "largest_force_left_eV_per_angstrom": 0.074, "dopants": {"La": {"effective_coordination_number": 5.52, "oxygen_bond_angstrom": 2.408, "share_of_its_oxygens_on_Si": 0.67, "share_of_its_oxygens_on_Hf": 0.43}, "Ra": {"effective_coordination_number": 6.53, "oxygen_bond_angstrom": 2.845, "share_of_its_oxygens_on_Si": 0.42, "share_of_its_oxygens_on_Hf": 0.62}}, "Si_O_Si_bridges": 41, "oxygens_on_one_Si": 14, "O_O_bonds": 0}, "structure_from_the_learned_potentials": {"cell_angstrom": [10.5, 10.5, 30.0], "elements": "Si Si O O O Si O Si Si O O Si O O Si O O O O O O Si O O Si Si Si Si O O O Si O O O O Si O Si O O O O O Si O O O Si O O Si O Si O O Si O O O Si O Si O O O O O Si O Si O O O O Hf O Hf O Hf O O Hf O Hf Hf O O Hf O O O Hf O Hf O Hf O O O Hf O Hf O Hf Hf O Hf O O O O O O O O O O O O Hf O O O O Hf Hf O O Hf O O O Hf Hf Hf O Hf O O Hf O O O O La O La O O O O La O Ra O Ra O O Ra La Ra", "tags": "011011000100011110110110101111011001110111111100100100111010000011000100212111112222122221121212211111221112212111212121221212121222212221112211111111111111111111", "positions_angstrom": [[5.265, 9.789, 6.286], [7.478, 5.814, 9.293], [1.478, 8.807, 10.994], [4.364, 3.748, 6.691], [8.58, 5.446, 10.418], [0.704, 7.51, 11.568], [2.082, 4.79, 7.341], [4.171, 7.804, 8.299], [0.012, 1.104, 7.013], [6.993, 2.759, 10.798], [4.382, 6.175, 8.018], [0.307, 8.926, 6.021], [2.952, 1.602, 7.496], [10.09, 2.038, 13.231], [8.8, 8.984, 11.236], [0.65, 5.31, 14.998], [0.048, 0.643, 16.239], [5.263, 8.869, 7.663], [10.447, 4.405, 11.704], [3.612, 9.622, 12.151], [6.665, 4.502, 8.811], [2.926, 9.417, 10.633], [1.798, 2.921, 9.255], [0.81, 10.486, 6.124], [4.088, 3.567, 11.953], [8.231, 9.89, 6.258], [9.125, 0.831, 12.906], [0.436, 10.313, 14.888], [1.265, 6.86, 12.907], [5.41, 2.907, 12.843], [0.596, 0.721, 8.511], [7.017, 2.739, 12.431], [4.934, 7.475, 12.132], [3.448, 6.298, 5.65], [4.139, 8.991, 5.36], [9.448, 10.249, 14.105], [5.947, 3.377, 9.703], [7.07, 6.347, 12.687], [2.056, 1.378, 8.829], [5.311, 9.401, 14.064], [9.223, 8.476, 9.785], [9.7, 7.958, 12.15], [0.56, 6.489, 10.319], [7.237, 8.751, 11.57], [10.177, 5.111, 10.305], [4.717, 4.013, 10.543], [1.498, 8.148, 5.23], [10.365, 4.466, 8.818], [5.984, 9.143, 15.552], [6.758, 9.815, 5.599], [2.825, 8.132, 7.441], [6.447, 7.31, 11.6], [8.307, 6.558, 8.11], [2.994, 7.885, 5.833], [3.084, 2.307, 12.043], [2.788, 0.348, 9.878], [4.251, 8.469, 13.164], [8.932, 0.849, 6.65], [9.237, 0.01, 11.504], [9.318, 9.075, 5.332], [3.603, 5.219, 6.911], [0.397, 2.699, 6.902], [4.455, 2.186, 7.297], [5.073, 0.924, 6.46], [6.422, 6.797, 10.052], [3.437, 4.769, 12.746], [5.297, 2.321, 8.696], [10.45, 8.149, 7.44], [1.056, 3.74, 8.011], [3.826, 8.339, 9.802], [9.045, 8.014, 8.269], [8.076, 9.159, 7.691], [2.15, 5.652, 24.71], [3.056, 2.839, 14.981], [9.145, 5.652, 24.707], [0.407, 10.338, 20.328], [9.055, 9.783, 21.215], [7.308, 6.372, 17.116], [1.846, 10.35, 18.783], [7.751, 1.042, 20.671], [9.138, 2.842, 24.766], [2.144, 0.401, 24.716], [0.396, 1.693, 24.344], [0.4, 0.44, 22.761], [1.556, 7.069, 14.93], [9.152, 9.53, 23.247], [9.15, 0.403, 24.718], [0.396, 3.166, 22.958], [3.897, 6.941, 24.342], [6.999, 2.76, 20.095], [6.432, 9.882, 20.548], [5.647, 8.091, 24.77], [8.003, 8.562, 19.995], [5.643, 0.401, 24.703], [5.61, 3.219, 18.609], [7.405, 0.434, 22.76], [2.148, 4.279, 23.239], [9.264, 4.154, 21.128], [6.973, 7.882, 15.563], [0.442, 3.715, 18.71], [7.517, 4.884, 20.564], [7.002, 8.381, 18.255], [9.143, 4.277, 23.241], [7.383, 5.688, 22.76], [3.713, 5.226, 20.572], [3.293, 0.157, 20.118], [1.797, 0.236, 14.206], [5.64, 4.281, 23.243], [2.15, 2.843, 24.767], [7.082, 4.84, 18.571], [2.147, 8.094, 24.768], [3.412, 7.682, 14.272], [4.331, 9.187, 19.159], [9.853, 8.984, 19.084], [7.402, 8.412, 22.958], [9.702, 1.519, 20.299], [5.642, 5.649, 24.721], [2.294, 7.03, 16.84], [3.885, 0.432, 22.755], [3.877, 4.068, 18.937], [5.648, 9.523, 23.239], [5.64, 2.842, 24.767], [7.754, 0.442, 18.694], [3.898, 8.408, 22.95], [5.585, 4.674, 21.082], [3.892, 1.692, 24.336], [3.868, 7.626, 17.854], [3.894, 3.156, 22.942], [7.666, 5.152, 15.646], [7.396, 6.941, 24.344], [0.4, 8.412, 22.948], [0.402, 5.689, 22.755], [7.39, 3.162, 22.948], [0.479, 3.111, 20.535], [0.4, 6.945, 24.338], [2.149, 9.529, 23.241], [3.902, 5.685, 22.758], [5.901, 10.185, 18.271], [2.016, 4.401, 21.109], [9.175, 7.018, 17.209], [7.393, 1.695, 24.338], [9.152, 8.091, 24.77], [3.21, 6.795, 19.579], [5.801, 2.864, 16.748], [1.853, 1.608, 20.526], [3.888, 1.099, 13.896], [6.787, 10.424, 16.195], [9.018, 9.277, 16.858], [7.822, 3.779, 13.307], [8.289, 6.686, 20.26], [0.449, 8.696, 15.311], [7.524, 1.274, 12.986], [1.35, 3.583, 13.326], [2.049, 9.445, 21.151], [8.273, 2.587, 15.983], [4.757, 1.293, 18.98], [4.934, 4.99, 14.904], [4.749, 9.173, 16.649], [5.214, 6.385, 17.254], [2.082, 2.231, 17.32], [8.955, 5.735, 13.601], [0.513, 6.365, 18.962]]}, "structure_after_r2SCAN": {"cell_angstrom": [10.5, 10.5, 30.0], "elements": "Si Si O O O Si O Si Si O O Si O O Si O O O O O O Si O O Si Si Si Si O O O Si O O O O Si O Si O O O O O Si O O O Si O O Si O Si O O Si O O O Si O Si O O O O O Si O Si O O O O Hf O Hf O Hf O O Hf O Hf Hf O O Hf O O O Hf O Hf O Hf O O O Hf O Hf O Hf Hf O Hf O O O O O O O O O O O O Hf O O O O Hf Hf O O Hf O O O Hf Hf Hf O Hf O O Hf O O O O La O La O O O O La O Ra O Ra O O Ra La Ra", "tags": "011011000100011110110110101111011001110111111100100100111010000011000100212111112222122221121212211111221112212111212121221212121222212221112211111111111111111111", "positions_angstrom": [[5.265, 9.789, 6.286], [7.493, 5.807, 9.297], [1.436, 8.853, 10.872], [4.364, 3.748, 6.691], [8.596, 5.437, 10.413], [0.76, 7.534, 11.534], [2.082, 4.79, 7.341], [4.171, 7.804, 8.299], [0.012, 1.104, 7.013], [6.984, 2.74, 10.786], [4.382, 6.175, 8.018], [0.307, 8.926, 6.021], [2.952, 1.602, 7.496], [9.974, 2.026, 13.274], [8.83, 8.945, 11.253], [0.635, 5.342, 14.796], [0.049, 0.528, 16.246], [5.263, 8.869, 7.663], [10.464, 4.412, 11.725], [3.582, 9.557, 12.163], [6.665, 4.502, 8.811], [2.919, 9.418, 10.622], [1.803, 2.922, 9.246], [0.81, 10.486, 6.124], [4.03, 3.495, 11.918], [8.231, 9.89, 6.258], [9.071, 0.779, 12.911], [0.394, 10.236, 14.868], [1.496, 7.028, 12.835], [5.336, 2.789, 12.784], [0.596, 0.721, 8.511], [6.95, 2.659, 12.417], [4.944, 7.464, 12.089], [3.448, 6.298, 5.65], [4.139, 8.991, 5.36], [9.392, 10.199, 14.108], [5.94, 3.38, 9.705], [7.048, 6.289, 12.672], [2.056, 1.378, 8.829], [5.367, 9.347, 14.061], [9.22, 8.462, 9.784], [9.748, 7.915, 12.143], [0.592, 6.476, 10.314], [7.271, 8.714, 11.599], [10.196, 5.11, 10.32], [4.69, 3.987, 10.532], [1.498, 8.148, 5.23], [10.365, 4.466, 8.818], [6.044, 9.011, 15.547], [6.758, 9.815, 5.599], [2.825, 8.132, 7.441], [6.463, 7.284, 11.598], [8.307, 6.558, 8.11], [2.994, 7.885, 5.833], [3.01, 2.247, 11.992], [2.818, 0.355, 9.863], [4.283, 8.416, 13.167], [8.932, 0.849, 6.65], [9.255, -0.02, 11.506], [9.318, 9.075, 5.332], [3.603, 5.219, 6.911], [0.397, 2.699, 6.902], [4.455, 2.186, 7.297], [5.073, 0.924, 6.46], [6.439, 6.796, 10.041], [3.4, 4.69, 12.739], [5.297, 2.321, 8.696], [10.45, 8.149, 7.44], [1.056, 3.74, 8.011], [3.831, 8.345, 9.794], [9.045, 8.014, 8.269], [8.076, 9.159, 7.691], [2.27, 5.489, 24.786], [3.041, 2.733, 14.958], [9.265, 5.488, 24.783], [0.514, 10.18, 20.37], [9.178, 9.59, 21.29], [7.359, 6.195, 17.165], [1.945, 10.136, 18.824], [7.847, 0.854, 20.727], [9.259, 2.679, 24.842], [2.264, 0.238, 24.792], [0.516, 1.53, 24.42], [0.52, 0.276, 22.837], [1.625, 7.046, 14.876], [9.272, 9.368, 23.323], [9.27, 0.24, 24.794], [0.516, 3.003, 23.034], [4.018, 6.778, 24.419], [7.101, 2.576, 20.161], [6.522, 9.674, 20.664], [5.767, 7.928, 24.846], [8.095, 8.392, 20.053], [5.763, 0.238, 24.779], [5.712, 3.029, 18.65], [7.525, 0.271, 22.836], [2.268, 4.116, 23.315], [9.371, 3.984, 21.198], [7.018, 7.735, 15.563], [0.58, 3.557, 18.805], [7.623, 4.699, 20.612], [7.064, 8.184, 18.322], [9.263, 4.114, 23.317], [7.503, 5.525, 22.836], [3.816, 5.041, 20.61], [3.399, -0.06, 20.14], [1.714, 0.195, 14.128], [5.76, 4.118, 23.319], [2.27, 2.68, 24.843], [7.148, 4.673, 18.624], [2.268, 7.93, 24.845], [3.535, 7.616, 14.33], [4.414, 8.98, 19.164], [9.925, 8.83, 19.126], [7.522, 8.249, 23.034], [9.791, 1.348, 20.39], [5.763, 5.486, 24.797], [2.328, 6.931, 16.802], [4.005, 0.269, 22.831], [3.982, 3.843, 19.029], [5.768, 9.36, 23.316], [5.76, 2.678, 24.843], [7.833, 0.21, 18.783], [4.019, 8.245, 23.026], [5.698, 4.533, 21.164], [4.012, 1.529, 24.412], [3.921, 7.43, 17.832], [4.014, 2.993, 23.018], [7.729, 5.006, 15.686], [7.517, 6.778, 24.421], [0.52, 8.249, 23.024], [0.522, 5.526, 22.832], [7.51, 2.998, 23.024], [0.591, 2.944, 20.601], [0.52, 6.782, 24.414], [2.269, 9.366, 23.317], [4.022, 5.522, 22.835], [5.973, 9.986, 18.288], [2.139, 4.217, 21.193], [9.217, 6.868, 17.226], [7.513, 1.532, 24.415], [9.272, 7.928, 24.846], [3.309, 6.569, 19.559], [5.832, 2.663, 16.799], [1.937, 1.414, 20.527], [3.833, 1.028, 13.882], [6.856, 10.267, 16.237], [9.076, 9.111, 16.914], [7.682, 3.706, 13.343], [8.375, 6.51, 20.302], [0.452, 8.616, 15.261], [7.46, 1.19, 12.951], [1.346, 3.48, 13.347], [2.146, 9.295, 21.232], [8.283, 2.356, 15.868], [4.868, 1.086, 19.044], [5.064, 4.894, 14.801], [4.822, 8.997, 16.659], [5.256, 6.194, 17.224], [2.188, 2.05, 17.393], [8.9, 5.636, 13.656], [0.558, 6.238, 18.993]]}, "run_times": ["melt and quench of 2 cells with the learned potential PET-MAD, 64 runs (162 atoms): 2,928 to 5,736 s each on 4 vCPUs (AMD EPYC, Intel Xeon).", "r²SCAN relaxation, 128 runs (162 atoms): 255 to 2,929 s each on 16 vCPUs (AMD EPYC, Intel Xeon).", "HSE06 single point, 4 runs (162 atoms): 498 to 577 s each on 16 vCPUs (AMD EPYC)."]}